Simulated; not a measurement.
{"film": "Ru", "face": "Ru(10-11)", "precursor": "Ru(dmbd)(CO)3", "co_reactants": ["HCOOH"], "abbreviations": {"dmbd": "2,3-dimethylbutadiene, C6H10"}, "about": "A calculated cycle of thermal atomic layer deposition (ALD), in growth on one face of the film itself, so it says nothing of nucleation on another material. Its values are calculated, and use a measurement only where they say so. The precursor and the process may never have been tried, and volatility wasn't calculated. * marks an adsorbed species, (g) a gas and (s) a solid. Formulas show which atoms are joined, and no multiple bonds.", "caveat": "In rev-vdW-DF2's tests of this slab with Cl, CO and an adatom, a finer k-mesh than the energies' moved an energy of adsorption by up to 0.02 eV (1.0%), a wider cell (where the site was the same) by 0.008 eV (0.4%), and more held layers by 0.09 eV (4.8%), where the percentages are of those energies' mean size.", "series": ["Thermal ALD on Ru(10-11) with HCOOH, in which the metal's precursor changes", "Thermal ALD on Ru(10-11) from Ru(dmbd)(CO)3, in which the co-reactant changes", "Thermal ALD from Ru(dmbd)(CO)3 and HCOOH, in which the film or its face changes"], "conditions": "Ru(dmbd)(CO)3 at 10 Pa for 2 s, then HCOOH at 100 Pa for 10 s, each followed by 5 s in vacuum.", "method": {"slab": "The slab was cut from the crystal at rev-vdW-DF2's lattice (a = 2.711, c = 4.276 Å), and is 6.5 Å thick, with its lowest 50% of atoms held. In rev-vdW-DF2 its surface energy is 10% above that of the lowest face that was tried, (0001).", "dft": "Plane-wave PAW DFT in our DFT code. Each adsorbed fragment and each step was calculated alone on a slab about 11 to 14 Å wide. Learned potentials proposed poses and paths, and rev-vdW-DF2 gave the structures and the adsorbates' harmonic vibrations. r²SCAN+rVV10, optB88-vdW and RPBE are single points on those. optB88-vdW is close kin to rev-vdW-DF2, so their agreement shows little. RPBE has no dispersion, and can leave a molecule unbound on those structures, which acts as a false barrier to its landing, so its kinetics means little for bulky precursors.", "network": "The steps were listed by rule: the loss of each ligand, the scissions of small fragments, chosen transfers of H and of ligands, and the ways to volatile products. A step outside that list may be faster. A metal complex or silane that any of our cycles doses is taken only in the pose in which it lands, even where a step makes it on the face. Some have a form that is lower by 0.2 to about 2 eV, so such a step can be far too slow. A larger ligand breaks down only by the one or two routes that a rough search with the learned potential PET-MAD found easiest, and takes H in one order. That choice matters: for one Ru precursor, adding other cycles' carbon fragments cut the growth 7 to 600 times, and the precursor's own deposition thousands of times.", "rates": "Harmonic transition-state theory, on the adsorbates' own modes less a saddle's lowest, with those under 50 cm⁻¹ raised to that, and ideal gases with their full entropy. There's no tunnelling, and equivalent paths count once. Diffusion and a molecule's landing in its adsorbed state are assumed to have no barrier. An atom joins or leaves a solid, with no barrier, as a bare adatom. On a flat face a lone one usually lies well above the solid, so the last ligand may leave more easily at a real step or island. A metal atom can also do so with one of the face's O, as at a kink, and in a further run with one halogen. Either can give etching, which may or may not be real. Where DFT's layers of a compound film's own elements, or of Al or Zn, gather into islands, atoms also pass straight between those and the solids, which can speed etching as well as growth, though a step's values are a lone adatom's. Other atoms first have to leave theirs.", "simulation": "Our own mean-field rate equations, with 15 sites a nm² and nothing fitted to measurements, ran from the clean face for up to 100 cycles. Residues can go on building up for thousands, so even a growth that isn't marked as still changing may later fall, or stop. By-products never return, one with a metal, Si or B but no C or H leaves no faster than its vapour pressure in that functional allows (where it isn't also a reactant, and the calculated solids and 100 Pa of O2 can make it up; RPBE's is often many powers of ten above the others', and can give false etching), and the face keeps its structure. In a cycle, residues stay on top and block the face, and a solid that their chemical potentials favour is only noted. The precursor was also run by itself, on the steps that all its cycles on this face share, and once more with its metal's carbides, nitrides, oxides and phosphides free to grow and one atomic layer of the film within reach. Any carbon of its own can also become graphite, with no barrier, in a third such run, and in no other. In those three its own O, and its N except on a nitride, are crowded as its other fragments are. No other solid has a surface of its own, so the model can miss the growth of an oxide that ends a real window. The cycles ended sooner only where they repeated exactly, or were very slow to integrate. Any others are marked as still changing if their deposit varied by over 5% plus 0.005 atoms a nm² in the last 30, unless they swing. A swing's mean can depend on the time steps. Bare foreign adatoms that are under 1e-20 a site name no solid, unless the face also holds islands of them, or bare carbon chains.", "crowding": "A fragment's binding weakens as in DFT's layers of it, or of one with the same two or more atoms other than H, and steeply beyond the densest, which a small cell can make too sharp for a large ligand. Any other, and NH3, is raised by the layer's spreading pressure times its van der Waals footprint, and if it's volatile by at most its binding. Any attraction in DFT's layers is left out, unless single atoms gather into islands. A gas with a calculated vapour pressure counts as volatile above 1e-4 Pa, a sharp switch that can itself start or stop the growth. Only this cycle's own layers lend their curves, so another cycle on this face may crowd the same fragment differently. A molecule that may lie on top of the layer takes almost no room, so one that evaporates slowly can pile up past a layer. A metal complex's saddle is raised as its reactants are, and any other by the mean of its two sides. There are no hydrogen bonds between unlike species, so NH3 and H2O are hindered too much. In 5678 of our rev-vdW-DF2 calculations of a fragment or a saddle in a layer of another, made after this rule was chosen, the mean rise was 0.52 eV, and 0.80 eV by this rule, whose mean error was 0.50 eV (77% of the rises' mean size). 40% of those layers were of O, CO, Cl or F, and 75% on pure metals. A full layer can jam, since a step's products need their whole size in it, which can give a false lack of growth. Growth can be very sensitive to those sizes: making one residue 7% smaller cut one cycle's a hundredfold, and giving fragments that differ only in H their own sizes, in place of one, moved some onsets by over 200 K, in several functionals alike. The model also assumes that H crowds only H, that bare metal atoms crowd only each other, that a co-reactant's own O, N, halogen, Si, B, Al or Zn species crowd only each other (but for O beside a halide or oxide precursor), and that all the rest crowd each other. In DFT's layers those groups do crowd each other. The assumption stands in for a real layer's defects and for reactions on top of it, so the groups' amounts can add up to more than a real face holds. One further run has a single group. Where a layer was calculated in two cells, and its lone fragment binds more strongly in the wider one than in the narrower, that gain is left out, as is any smaller repulsion."}, "checks_against_measurements": ["This model missed our pass mark against published processes (70% of each outcome right, and temperatures within 50 K, better than guessing their median and 75% in order). So did an earlier version, whose cases guided its changes. It ran at its own doses, on flat faces, and is fitted to no case, but wasn't built blind to any. Growth counted, self-limited or not, at any temperature that the paper tried, unless one foreign solid stayed favoured. The figures are rev-vdW-DF2's. Its new cases are too few for a pass. Of 6 processes that grew the metal, it grew it in 3, but all of those are just old cases with one more dose. In 6 that grew an oxide or a nitride, it grew no metal, but nothing else either. For 7 precursors, its temperatures of decomposition were a mean 219 K from the published ones (42% of the absolute temperature; +162 K with its sign), or 120 K (23%; +40 K) if their carbon can become graphite, against 85 K for guessing their median. Many of the published ones are only upper bounds, and one is disputed. On the old cases, which are no test of the changes, it grew the metal in 19 of the 24 that did (RPBE in 4, and rev-vdW-DF2 in 2 if every adsorbate crowds every other), and wrongly in 3 of the 11 that didn't. It was off by 78 K (16%; +58 K) in 18 lowest reported temperatures of growth, against 47 K for guessing, and by 267 K (50%; +255 K) in 8 of decomposition, or 126 K (24%; +37 K) with graphite, against 86 K. Temperatures outside 50 to 650 °C count as those ends, and without graphite 9 of the 15 precursors didn't decompose below 650 °C. Most of the processes that grew the metal burn the ligands of Ru, Rh or Ir, and none confirms the model's growth from a chloride, or of a silicide or an aluminide.", "The model also missed our pass mark on published processes for Co, Cu, Ni, Pt, W and four nitrides, with no silicide or aluminide among them. They were listed beforehand, but the model was then changed after runs on closely related cycles, and a few weren't calculated. In rev-vdW-DF2 it grew the metal in 13 of 15 that did (7 if every adsorbate crowds every other, and 4 in RPBE), though two of those were only a Cu precursor's own decomposition. The count stayed at 13 until more of nitrogen's steps were added, which made it 14, but that came after these results had been seen, so the gain is no test. It grew the metal in just 2 of 12 more that had been set aside as poorer tests. It grew a conducting nitride in 2 of 10 that did, and only from 450 °C. Of 28 that gave an oxide, another nitride or nothing, it wrongly grew the conductor in 11 (4 with that crowding), and nothing in 14. With O₂ or O₃ as the only co-reactant, all 12 processes of Co, Cu, Ni and W really gave oxides, but it gave the metal in 7. It was off by a mean 122 K (23% of the absolute temperature; +89 K with its sign) in 11 lowest reported temperatures of growth, most of all on the nitrides, against 79 K for guessing their median. In 11 temperatures of decomposition, many only bounds and none on Cu or Ni, it was off by 264 K (51%; +264 K), or 135 K (26%; +84 K) with graphite, against 66 K. Those figures count as 650 °C the 2 that didn't grow below that, and the 7 that didn't decompose (1 with graphite).", "Against the tabulated enthalpies of 26 whole reactions of 12 precursors (halides, carbonyls and RuO₄), for each molecule of precursor, the mean absolute error was 1.57 eV (47% of the mean size) in rev-vdW-DF2, 1.59 (47%) in r²SCAN+rVV10, 1.94 (57%) in optB88-vdW and 1.76 (52%) in RPBE. Every one was too far uphill in every method, so the methods' spread doesn't show this error. VASP repeated three of them in all but RPBE, and was a further 0.05 to 0.36 eV uphill (2% to 13% of the error). In rev-vdW-DF2, 93 differences between them of over 0.3 eV (5.1 on average) were 15% off, and 95% had the right sign. So rev-vdW-DF2 missed our pass mark (0.5 eV and 15%). For 3 that burn two precursors' ligands, the mean absolute error was 5.53 eV (8.9% of the mean size) in rev-vdW-DF2, 4.46 (7.1%) in r²SCAN+rVV10, 5.67 (9.1%) in optB88-vdW and 4.88 (7.8%) in RPBE. So rev-vdW-DF2 missed our pass mark (the same).", "Against 15 barriers of small molecules on Ru, Rh, Ir and NiAl, derived from measurements (three are those of functionals that match molecular beams, one of them RPBE), the mean absolute error was 0.41 eV (46% of the mean size) in rev-vdW-DF2, 0.50 (55%) in r²SCAN+rVV10, 0.35 (39%) in optB88-vdW and 0.16 (18%) in RPBE. On average rev-vdW-DF2 put the 7 from the gas 0.56 eV (77%) too low, the 5 splittings on the surface 0.29 eV (31%) too low and the 3 recombinations 0.28 eV (22%) too high. In rev-vdW-DF2, 29 differences between them of over 0.2 eV (0.87 on average) were 58% off, and 86% had the right sign. So rev-vdW-DF2 missed our pass mark (0.2 eV and 25%, with differences under 50% off and 85% right in sign). RPBE met it. Trends between faces are barely tested. No measured case had a halogen, a precursor or a large ligand, or was on Mo or a silicide.", "Against 9 binding energies of H, O and small molecules on Ru, Rh and Ir, derived from measurements, the mean absolute error was 0.33 eV (29% of the mean size) in rev-vdW-DF2, 0.49 (43%) in r²SCAN+rVV10, 0.33 (29%) in optB88-vdW and 0.29 (25%) in RPBE. In rev-vdW-DF2, all of them were too strong. RPBE's error is mostly that of NH₃ and two alkanes, which it binds too weakly or not at all. In rev-vdW-DF2, 7 differences between them of over 0.2 eV (0.61 on average) were 25% off, and 100% had the right sign. So rev-vdW-DF2 missed our pass mark (0.2 eV and 25%, with differences under 50% off and 85% right in sign). Trends between faces are barely tested. No measured case had a halogen, a precursor or a large ligand, or was on Mo or a compound."], "this_network": {"fragments": 64, "steps": {"with a saddle": 93, "with no saddle on their lowest proposed path": 2, "with an estimated top": 2}, "layers": 12}, "how_steps_are_given": "Each functional's list is the reaction energy and the barrier (electronic, in eV), and log10 of the rate constant per second at 200, 300 and 400 °C. All are for the bare face, and count from reactants that lie apart, so crowding changes them. A rate is the constant times each reactant's coverage, and a landing's is for one site at its dose's pressure. The bonds and the prefactor are rev-vdW-DF2's, and the prefactor goes with the electronic barrier at 300 °C. The lists of fastest steps rank only scissions, chosen transfers and desorption, and not additions or most other reverse steps, which may be faster.", "cycle": {"simulation": "rev-vdW-DF2's at 375 °C", "outcome": "self-limited growth", "its last cycle's balance for each Ru atom, to two figures, without traces but with side reactions, which an endless supply of gas can make huge": "Ru(dmbd)(CO)3(g) + 3.5e+06 HCOOH(g) → Ru(s) + 3.4e+06 CO2(g) + 5300 CO(g) + 3.4e+06 H2(g) + 5300 H2O(g)", "route": "One closed route along that cycle's net flows, for one unit of Ru. Others run beside it, so its net reaction needn't be the balance.", "net": {"reaction": "Ru(dmbd)(CO)3(g) + 6 HCOOH(g) → Ru(s) + 15 CO(g) + 11 H2(g)", "electronic energy, and free energy at 200, 300 and 400 °C with each gas at 1 bar, in eV": {"rev-vdW-DF2": [18.27, 2.79, 0.19, -2.43], "r²SCAN+rVV10": [19.89, 4.42, 1.81, -0.8], "optB88-vdW": [17.17, 1.7, -0.9, -3.52], "RPBE": [15.77, 0.3, -2.31, -4.93]}, "agreement": "The functionals disagree on the sign at 300 °C, where they differ by up to 4.12 eV, or 316% of its mean size.", "by_other_methods": {"about": "Enthalpy at 298 K, partly from measurement. The gases and the solid's free atoms are in each method, in Gaussians, with rev-vdW-DF2's vibrations. The atoms condense by their elements' measured enthalpies of sublimation (CRC Handbook, 2000), and a compound forms from its elements in rev-vdW-DF2. It has no spin–orbit coupling, whose lowering of a heavy atom would put deposition further downhill. No rate or simulation uses it. Against the tabulated enthalpies of 12 reductions of gaseous halides and oxides by H₂, the mean absolute error was 0.46 eV (20% of the mean size) in ωB97M-V, 0.55 (23%) in ωB97M(2) and 0.35 (15%) in CCSD(T). So ωB97M-V missed our pass mark (0.5 eV and 15%). On the 26 reactions by which the slabs' methods were checked, the mean absolute error was 0.72 eV (21% of the mean size) in ωB97M-V, 0.85 (25%) in ωB97M(2) and 0.32 (9.4%) in CCSD(T). On the 3 that burn ligands, the mean absolute error was 1.68 eV (2.7% of the mean size) in ωB97M-V, 1.68 (2.7%) in ωB97M(2) and 0.32 (2.1%) in CCSD(T) (on the 1 that gave a value). No scored case had Rh or Ir.", "enthalpy_at_25_°C_eV": {"CCSD(T)": 10.89, "ωB97M-V": 11.33, "ωB97M(2)": 11.82}}}, "doses": [{"dose": "Ru(dmbd)(CO)3", "sum": "Ru(dmbd)(CO)3(g) → Ru(s) + 2 CHCC* + 3 CO(g) + 4 H2(g)", "steps": [{"step": "Ru(dmbd)(CO)3(g) → Ru(dmbd)(CO)3*", "rev-vdW-DF2": [-4.44, 0.0, 3.7, 3.7, 3.6], "r²SCAN+rVV10": [-5.17, 0.0, 3.7, 3.7, 3.6], "optB88-vdW": [-4.16, 0.0, 3.7, 3.7, 3.6], "RPBE": [-1.48, 0.0, 3.7, 3.7, 3.6]}, {"step": "Ru(dmbd)(CO)3* → Ru(dmbd)(CO)2* + CO*", "rev-vdW-DF2": [-0.62, 0.03, 12.5, 12.6, 12.6], "r²SCAN+rVV10": [-0.6, 0.03, 12.5, 12.5, 12.6], "optB88-vdW": [-0.59, 0.01, 12.7, 12.7, 12.7], "RPBE": [-0.86, 0.0, 13.0, 13.1, 13.1], "bonds_at_the_saddle": "Ru–C 2.38 Å", "log10_prefactor": 12.8}, {"step": "Ru(dmbd)(CO)2* → Ru(dmbd)(CO)* + CO*", "rev-vdW-DF2": [-0.43, 0.28, 10.3, 10.9, 11.3], "r²SCAN+rVV10": [-0.49, 0.33, 9.8, 10.4, 10.9], "optB88-vdW": [-0.35, 0.2, 11.2, 11.6, 11.9], "RPBE": [-0.24, 0.03, 12.9, 13.0, 13.1], "bonds_at_the_saddle": "Ru–C 2.33 Å", "log10_prefactor": 13.3}, {"step": "Ru(dmbd)(CO)* → Ru(dmbd)* + CO*", "rev-vdW-DF2": [0.08, 0.34, 9.4, 10.1, 10.7], "r²SCAN+rVV10": [0.16, 0.45, 8.3, 9.2, 9.9], "optB88-vdW": [-0.02, 0.17, 11.3, 11.7, 12.0], "RPBE": [-0.04, 0.13, 11.7, 12.0, 12.2], "bonds_at_the_saddle": "Ru–C 2.39 Å", "log10_prefactor": 13.2}, {"step": "Ru(dmbd)* → Ru(CH3C(CH)C(CH2)CH3)* + H*", "rev-vdW-DF2": [-0.38, 0.47, 9.0, 9.7, 10.2], "r²SCAN+rVV10": [-0.45, 0.46, 9.1, 9.7, 10.2], "optB88-vdW": [-0.21, 0.55, 8.1, 8.9, 9.5], "RPBE": [-0.28, 0.6, 7.6, 8.5, 9.2], "bonds_at_the_saddle": "C–H 1.61 Å", "log10_prefactor": 13.8}, {"step": "Ru(CH3C(CH)C(CH2)CH3)* → Ru* + CH3C(CH)C(CH2)CH3*", "rev-vdW-DF2": [-0.29, 0.36, 8.9, 9.5, 9.9], "r²SCAN+rVV10": [-0.31, 0.41, 8.3, 9.0, 9.5], "optB88-vdW": [-0.21, 0.4, 8.4, 9.1, 9.6], "RPBE": [-0.09, 0.54, 6.9, 7.9, 8.5], "bonds_at_the_saddle": "Ru–C 2.18 Å", "log10_prefactor": 12.6}, {"step": "CH3C(CH)C(CH2)CH3* → CH3C(CH)C(CH)CH3* + H*", "rev-vdW-DF2": [-0.57, 0.3, 10.6, 11.0, 11.3], "r²SCAN+rVV10": [-0.65, 0.31, 10.4, 10.9, 11.2], "optB88-vdW": [-0.48, 0.33, 10.3, 10.8, 11.1], "RPBE": [-0.52, 0.28, 10.8, 11.2, 11.5], "bonds_at_the_saddle": "C–H 1.56 Å", "log10_prefactor": 13.7}, {"step": "CH3C(CH)C(CH)CH3* → CH3C(C)C(CH)CH3* + H*", "rev-vdW-DF2": [-0.65, 0.3, 10.9, 11.3, 11.6], "r²SCAN+rVV10": [-0.7, 0.3, 10.9, 11.3, 11.7], "optB88-vdW": [-0.59, 0.32, 10.7, 11.1, 11.5], "RPBE": [-0.66, 0.29, 11.0, 11.4, 11.7], "bonds_at_the_saddle": "C–H 1.59 Å", "log10_prefactor": 14.0}, {"step": "CH3C(C)C(CH)CH3* → CH3C(C)C(C)CH3* + H*", "rev-vdW-DF2": [-0.52, 0.43, 9.8, 10.4, 10.9], "r²SCAN+rVV10": [-0.61, 0.46, 9.5, 10.2, 10.7], "optB88-vdW": [-0.46, 0.44, 9.6, 10.3, 10.8], "RPBE": [-0.47, 0.4, 10.1, 10.7, 11.1], "bonds_at_the_saddle": "C–H 1.64 Å", "log10_prefactor": 14.2}, {"step": "CH3C(C)C(C)CH3* → CH3C(C)C(C)CH2* + H*", "rev-vdW-DF2": [0.09, 0.85, 4.7, 6.0, 7.0], "r²SCAN+rVV10": [0.02, 0.86, 4.7, 6.0, 7.0], "optB88-vdW": [0.19, 0.93, 3.9, 5.4, 6.4], "RPBE": [0.35, 0.97, 3.4, 5.0, 6.1], "bonds_at_the_saddle": "C–H 1.52 Å", "log10_prefactor": 13.5}, {"step": "CH3C(C)C(C)CH2* → CH3C(C)C(C)CH* + H*", "rev-vdW-DF2": [0.01, 0.69, 7.3, 8.4, 9.1], "r²SCAN+rVV10": [-0.06, 0.69, 7.3, 8.4, 9.1], "optB88-vdW": [0.14, 0.8, 6.1, 7.4, 8.3], "RPBE": [0.12, 0.79, 6.3, 7.5, 8.4], "bonds_at_the_saddle": "C–H 1.65 Å", "log10_prefactor": 14.4}, {"step": "CH3C(C)C(C)CH* → CH2C(C)C(C)CH* + H*", "rev-vdW-DF2": [-0.25, 0.52, 8.2, 8.9, 9.4], "r²SCAN+rVV10": [-0.32, 0.52, 8.2, 8.9, 9.5], "optB88-vdW": [-0.15, 0.62, 7.1, 8.0, 8.7], "RPBE": [-0.04, 0.72, 6.1, 7.2, 8.0], "bonds_at_the_saddle": "C–H 1.53 Å", "log10_prefactor": 13.5}, {"step": "CH2C(C)C(C)CH* → CH2CC* + CHCC*", "rev-vdW-DF2": [-0.16, 0.86, 5.0, 6.5, 7.6], "r²SCAN+rVV10": [-0.31, 0.87, 4.9, 6.4, 7.5], "optB88-vdW": [-0.21, 0.84, 5.1, 6.7, 7.7], "RPBE": [-0.28, 0.86, 5.0, 6.5, 7.6], "bonds_at_the_saddle": "C–C 2.05 Å", "log10_prefactor": 14.1}, {"step": "CH2CC* → CHCC* + H*", "rev-vdW-DF2": [-0.24, 0.49, 9.4, 10.1, 10.6], "r²SCAN+rVV10": [-0.31, 0.49, 9.4, 10.1, 10.6], "optB88-vdW": [-0.12, 0.59, 8.3, 9.2, 9.8], "RPBE": [-0.1, 0.61, 8.2, 9.1, 9.7], "bonds_at_the_saddle": "C–H 1.56 Å", "log10_prefactor": 14.4}, {"step": "CO* → CO(g)", "times": "3", "rev-vdW-DF2": [2.19, 2.19, -6.9, -2.9, -0.2], "r²SCAN+rVV10": [2.37, 2.37, -8.8, -4.5, -1.5], "optB88-vdW": [2.07, 2.07, -5.6, -1.8, 0.7], "RPBE": [1.63, 1.63, -0.9, 2.0, 4.0], "log10_prefactor": 16.3}, {"step": "2 H* → H2*, with no saddle by assumption", "times": "4", "note": "Many starts of H2* fell apart as they relaxed on the learned potential PET-MAD, so the simulation lets it split and rejoin with no saddle, beside any path that has one. DFT didn't test that.", "reaction_energy_eV": {"rev-vdW-DF2": 0.81, "r²SCAN+rVV10": 0.92, "optB88-vdW": 0.74, "RPBE": 0.74}}, {"step": "H2* → H2(g)", "times": "4", "rev-vdW-DF2": [0.53, 0.53, 9.0, 9.9, 10.5], "r²SCAN+rVV10": [0.68, 0.68, 7.4, 8.6, 9.4], "optB88-vdW": [0.47, 0.47, 9.6, 10.4, 10.9], "RPBE": [0.32, 0.32, 11.3, 11.8, 12.1], "log10_prefactor": 14.6}, {"step": "Ru* → Ru(s)", "reaction_energy_eV": {"rev-vdW-DF2": -0.82, "r²SCAN+rVV10": -0.86, "optB88-vdW": -0.75, "RPBE": -0.7}}]}, {"dose": "HCOOH", "sum": "6 HCOOH(g) + 2 CHCC* → 12 CO(g) + 7 H2(g)", "steps": [{"step": "HCOOH(g) → HCOOH*", "times": "6", "rev-vdW-DF2": [-1.08, 0.0, 5.1, 5.0, 5.0], "r²SCAN+rVV10": [-1.36, 0.0, 5.1, 5.0, 5.0], "optB88-vdW": [-1.06, 0.0, 5.1, 5.0, 5.0], "RPBE": [0.0, 0.0, -0.2, -0.1, 0.1]}, {"step": "HCOOH* → COOH* + H*", "times": "6", "rev-vdW-DF2": [-0.79, 0.09, 13.0, 13.1, 13.1], "r²SCAN+rVV10": [-0.85, 0.06, 13.0, 13.1, 13.1], "optB88-vdW": [-0.7, 0.17, 12.5, 12.7, 12.8], "RPBE": [-0.85, 0.04, 13.0, 13.1, 13.1], "bonds_at_the_saddle": "C–H 1.34 Å", "log10_prefactor": 13.9}, {"step": "CHCC* → CHC* + C*", "times": "2", "rev-vdW-DF2": [-0.85, 0.91, 3.7, 5.3, 6.5], "r²SCAN+rVV10": [-0.99, 0.87, 4.2, 5.7, 6.8], "optB88-vdW": [-0.73, 1.04, 2.4, 4.3, 5.6], "RPBE": [-0.79, 0.96, 3.2, 4.9, 6.1], "bonds_at_the_saddle": "C–C 1.82 Å", "log10_prefactor": 13.4}, {"step": "COOH* → CO* + OH*", "times": "6", "rev-vdW-DF2": [-1.0, 0.55, 8.4, 9.4, 10.2], "r²SCAN+rVV10": [-1.09, 0.59, 8.0, 9.1, 9.9], "optB88-vdW": [-0.99, 0.47, 9.3, 10.1, 10.8], "RPBE": [-0.98, 0.36, 10.5, 11.1, 11.6], "bonds_at_the_saddle": "C–O 1.68 Å", "log10_prefactor": 14.3}, {"step": "CHC* → CH* + C*", "times": "2", "rev-vdW-DF2": [-1.05, 0.52, 7.7, 8.6, 9.2], "r²SCAN+rVV10": [-1.2, 0.52, 7.7, 8.6, 9.2], "optB88-vdW": [-0.97, 0.58, 7.0, 8.1, 8.8], "RPBE": [-0.96, 0.55, 7.3, 8.3, 9.0], "bonds_at_the_saddle": "C–C 1.92 Å", "log10_prefactor": 13.2}, {"step": "OH* → H* + O*", "times": "6", "rev-vdW-DF2": [-0.59, 0.73, 6.9, 7.9, 8.7], "r²SCAN+rVV10": [-0.61, 0.83, 5.9, 7.1, 8.0], "optB88-vdW": [-0.55, 0.77, 6.4, 7.6, 8.4], "RPBE": [-0.6, 0.74, 6.8, 7.8, 8.6], "bonds_at_the_saddle": "O–H 1.35 Å", "log10_prefactor": 14.4}, {"step": "CH* + O* → HCO*", "times": "2", "rev-vdW-DF2": [1.33, 1.9, -7.3, -3.7, -1.2], "r²SCAN+rVV10": [1.44, 2.04, -8.8, -5.0, -2.3], "optB88-vdW": [1.26, 1.81, -6.4, -3.0, -0.6], "RPBE": [1.3, 1.89, -7.3, -3.7, -1.2], "bonds_at_the_saddle": "C–O 1.90 Å", "log10_prefactor": 12.9}, {"step": "HCO* → CO* + H*", "times": "2", "rev-vdW-DF2": [-0.67, 0.53, 9.0, 9.8, 10.4], "r²SCAN+rVV10": [-0.71, 0.48, 9.5, 10.3, 10.8], "optB88-vdW": [-0.6, 0.59, 8.3, 9.2, 9.9], "RPBE": [-0.81, 0.52, 9.1, 9.9, 10.5], "bonds_at_the_saddle": "C–H 1.49 Å", "log10_prefactor": 14.5}, {"step": "C* + O* → CO*", "times": "4", "rev-vdW-DF2": [0.78, 2.29, -10.9, -6.7, -3.7], "r²SCAN+rVV10": [0.95, 2.45, -12.6, -8.1, -4.9], "optB88-vdW": [0.69, 2.28, -10.8, -6.6, -3.6], "RPBE": [0.52, 2.25, -10.5, -6.4, -3.4], "bonds_at_the_saddle": "C–O 1.76 Å", "log10_prefactor": 13.4}, {"step": "CO* → CO(g)", "times": "12", "values": "as above"}, {"step": "2 H* → H2*, with no saddle by assumption", "times": "7", "values": "as above"}, {"step": "H2* → H2(g)", "times": "7", "values": "as above"}]}]}, "competing_reactions": {"fastest_steps_of_each_reactant_and_ligand": {"Ru(dmbd)(CO)3*": [{"step": "Ru(dmbd)(CO)3* → Ru(dmbd)(CO)2* + CO*", "values": "as above"}, {"step": "Ru(dmbd)(CO)3* → Ru(CH3C(CH)C(CH2)CH3)(CO)3* + H*", "rev-vdW-DF2": [-0.53, 0.3, 11.3, 11.6, 11.9], "r²SCAN+rVV10": [-0.51, 0.32, 11.1, 11.5, 11.8], "optB88-vdW": [-0.48, 0.36, 10.7, 11.1, 11.5], "RPBE": [-0.52, 0.31, 11.2, 11.6, 11.9], "bonds_at_the_saddle": "C–H 1.55 Å", "log10_prefactor": 14.3}, {"step": "Ru(dmbd)(CO)3* → Ru(CO)3* + dmbd*", "note": "Its top isn't a converged saddle, but is held where a learned potential's was.", "rev-vdW-DF2": [-0.37, 0.6, 8.5, 9.6, 10.4], "r²SCAN+rVV10": [-0.34, 0.65, 8.0, 9.2, 10.0], "optB88-vdW": [-0.35, 0.55, 9.1, 10.1, 10.8], "RPBE": [-0.43, 0.56, 9.0, 10.0, 10.7], "log10_prefactor": 14.9}, {"step": "Ru(dmbd)(CO)3* → Ru(dmbd)(CO)3(g)", "rev-vdW-DF2": [4.44, 4.44, -27.5, -19.1, -13.3], "r²SCAN+rVV10": [5.17, 5.17, -35.3, -25.5, -18.7], "optB88-vdW": [4.16, 4.16, -24.6, -16.7, -11.2], "RPBE": [1.48, 1.48, 4.0, 6.9, 8.9], "log10_prefactor": 19.9}], "HCOOH*": [{"step": "HCOOH* → COOH* + H*", "values": "as above"}, {"step": "HCOOH* → HCOO* + H*", "rev-vdW-DF2": [-1.04, 0.43, 11.5, 12.1, 12.5], "r²SCAN+rVV10": [-1.08, 0.55, 10.2, 11.0, 11.6], "optB88-vdW": [-1.08, 0.4, 11.8, 12.3, 12.7], "RPBE": [-1.32, 0.07, 13.0, 13.1, 13.1], "bonds_at_the_saddle": "O–H 1.33 Å", "log10_prefactor": 15.9}, {"step": "HCOOH* → HCO* + OH*", "rev-vdW-DF2": [-1.13, 0.24, 11.3, 11.7, 12.0], "r²SCAN+rVV10": [-1.23, 0.3, 10.6, 11.2, 11.5], "optB88-vdW": [-1.1, 0.21, 11.6, 12.0, 12.2], "RPBE": [-1.01, 0.12, 12.6, 12.8, 12.9], "bonds_at_the_saddle": "C–O 1.92 Å", "log10_prefactor": 13.8}, {"step": "HCOOH* → HCOOH(g)", "rev-vdW-DF2": [1.08, 1.08, 6.8, 8.7, 10.1], "r²SCAN+rVV10": [1.36, 1.36, 3.8, 6.3, 8.0], "optB88-vdW": [1.06, 1.06, 7.0, 8.9, 10.1], "RPBE": [0.0, 0.0, 13.0, 13.1, 13.1], "log10_prefactor": 18.2}], "dmbd*": [{"step": "dmbd* → CH3C(CH)C(CH2)CH3* + H*", "rev-vdW-DF2": [-0.45, 0.31, 11.8, 12.0, 12.2], "r²SCAN+rVV10": [-0.56, 0.27, 12.2, 12.4, 12.5], "optB88-vdW": [-0.27, 0.48, 9.9, 10.5, 11.0], "RPBE": [-0.24, 0.53, 9.4, 10.1, 10.6], "bonds_at_the_saddle": "C–H 1.57 Å", "log10_prefactor": 14.7}, {"step": "dmbd* → dmbd(g)", "rev-vdW-DF2": [2.74, 2.74, -10.8, -5.7, -2.1], "r²SCAN+rVV10": [3.13, 3.13, -14.9, -9.1, -5.0], "optB88-vdW": [2.61, 2.61, -9.3, -4.4, -1.1], "RPBE": [1.04, 1.04, 7.4, 9.3, 10.6], "log10_prefactor": 18.5}], "CO*": [{"step": "CO* → C* + O*", "rev-vdW-DF2": [-0.78, 1.51, -3.3, -0.5, 1.4], "r²SCAN+rVV10": [-0.95, 1.5, -3.2, -0.5, 1.4], "optB88-vdW": [-0.69, 1.59, -4.1, -1.3, 0.8], "RPBE": [-0.52, 1.73, -5.6, -2.5, -0.3], "bonds_at_the_saddle": "C–O 1.76 Å", "log10_prefactor": 12.7}, {"step": "CO* → CO(g)", "values": "as above"}]}, "the_precursor_alone": {"about": "One dose and purge of the precursor on the clean face at 400 °C, in rev-vdW-DF2's simulation.", "gases_given_off_less_taken_up_per_nm2": {"H2(g)": 11, "CO(g)": 8.2, "Ru(dmbd)(CO)3(g)": -2.7, "dmbd(g)": 0.11}, "left_on_each_nm2": {"CHCC*": 5.0, "C2*": 0.31}, "one_of_its_routes": "Ru(dmbd)(CO)3(g) → Ru(s) + 2 CHCC* + 3 CO(g) + 4 H2(g)", "steps": [{"step": "Ru(dmbd)(CO)3(g) → Ru(dmbd)(CO)3*", "values": "as above"}, {"step": "Ru(dmbd)(CO)3* → Ru(CH3C(CH)C(CH2)CH3)(CO)3* + H*", "values": "as above"}, {"step": "Ru(CH3C(CH)C(CH2)CH3)(CO)3* → Ru(CO)3* + CH3C(CH)C(CH2)CH3*", "rev-vdW-DF2": [-0.28, 0.26, 9.6, 9.9, 10.2], "r²SCAN+rVV10": [-0.39, 0.19, 10.3, 10.5, 10.7], "optB88-vdW": [-0.14, 0.3, 9.0, 9.5, 9.8], "RPBE": [-0.14, 0.3, 9.1, 9.5, 9.9], "bonds_at_the_saddle": "Ru–C 2.91 Å", "log10_prefactor": 12.2}, {"step": "CH3C(CH)C(CH2)CH3* → CH3C(CH)C(CH)CH3* + H*", "values": "as above"}, {"step": "CH3C(CH)C(CH)CH3* → CH3C(C)C(CH)CH3* + H*", "values": "as above"}, {"step": "CH3C(C)C(CH)CH3* → CH3C(C)C(C)CH3* + H*", "values": "as above"}, {"step": "CH3C(C)C(C)CH3* → CH3C(C)C(C)CH2* + H*", "values": "as above"}, {"step": "CH3C(C)C(C)CH2* → CH3C(C)C(C)CH* + H*", "values": "as above"}, {"step": "CH3C(C)C(C)CH* → CH2C(C)C(C)CH* + H*", "values": "as above"}, {"step": "CH2C(C)C(C)CH* → CH2CC* + CHCC*", "values": "as above"}, {"step": "Ru(CO)3* → Ru(CO)2* + CO*", "rev-vdW-DF2": [-0.7, 0.04, 12.7, 12.8, 12.9], "r²SCAN+rVV10": [-0.81, 0.02, 13.0, 13.1, 13.1], "optB88-vdW": [-0.61, 0.0, 13.0, 13.1, 13.1], "RPBE": [-0.59, 0.0, 13.0, 13.1, 13.1], "bonds_at_the_saddle": "Ru–C 2.80 Å", "log10_prefactor": 13.2}, {"step": "Ru(CO)2* → Ru(CO)* + CO*", "rev-vdW-DF2": [-0.04, 0.39, 9.2, 9.9, 10.4], "r²SCAN+rVV10": [0.04, 0.43, 8.7, 9.5, 10.1], "optB88-vdW": [-0.06, 0.31, 9.9, 10.5, 11.0], "RPBE": [-0.16, 0.25, 10.6, 11.1, 11.4], "bonds_at_the_saddle": "Ru–C 3.05 Å", "log10_prefactor": 13.3}, {"step": "CH2CC* → CHCC* + H*", "values": "as above"}, {"step": "Ru(CO)* → Ru* + CO*", "rev-vdW-DF2": [-0.08, 0.18, 10.7, 11.1, 11.4], "r²SCAN+rVV10": [-0.01, 0.2, 10.5, 10.9, 11.2], "optB88-vdW": [-0.09, 0.08, 11.8, 12.0, 12.1], "RPBE": [-0.09, 0.04, 12.2, 12.3, 12.4], "bonds_at_the_saddle": "Ru–C 2.91 Å", "log10_prefactor": 12.7}, {"step": "CO* → CO(g)", "times": "3", "values": "as above"}, {"step": "2 H* → H2*, with no saddle by assumption", "times": "4", "values": "as above"}, {"step": "H2* → H2(g)", "times": "4", "values": "as above"}, {"step": "Ru* → Ru(s)", "values": "as above"}]}, "by_thermodynamics": {"about": "Each reactant's most favourable overall reaction by itself or with the film, whatever its rate, among the calculated solids and this network's gases, by rev-vdW-DF2's free energy at 300 °C.", "Ru(dmbd)(CO)3": {"reaction": "Ru(dmbd)(CO)3(g) → Ru(s) + 5 C(s) + 3/2 CO2(g) + 5/2 CH4(g)", "electronic energy, and free energy at 200, 300 and 400 °C with each gas at 1 bar, in eV": {"rev-vdW-DF2": [-3.3, -4.96, -5.27, -5.58], "r²SCAN+rVV10": [-3.36, -5.02, -5.33, -5.63], "optB88-vdW": [-3.24, -4.9, -5.21, -5.51], "RPBE": [-2.76, -4.42, -4.73, -5.03]}, "agreement": "The functionals agree on the sign at 300 °C, where they differ by up to 0.60 eV, or 12% of its mean size."}, "HCOOH": {"reaction": "HCOOH(g) → 3/4 CO2(g) + 1/4 CH4(g) + 1/2 H2O(g)", "electronic energy, and free energy at 200, 300 and 400 °C with each gas at 1 bar, in eV": {"rev-vdW-DF2": [-0.48, -0.78, -0.84, -0.9], "r²SCAN+rVV10": [-0.51, -0.81, -0.87, -0.93], "optB88-vdW": [-0.5, -0.8, -0.86, -0.92], "RPBE": [-0.62, -0.92, -0.98, -1.04]}, "agreement": "The functionals agree on the sign at 300 °C, where they differ by up to 0.14 eV, or 16% of its mean size."}}, "decomposition_in_the_gas": {"method": "Single points in Gaussian bases in our DFT code, on PBE0-D3(BJ) structures, for the single steps that a search with the learned potential OrbMol-v2 found likeliest. Saddles have transition-state theory's rates, and bonds that break without one a ceiling, from rejoining at every collision. The rates are for 10 Pa of the vapour in 100 Pa of N2, and are forward ones alone, so less is lost where the products rejoin. Surfaces, chains and routes of several steps aren't counted, and can be far faster. Against 5 measured rates of silanes' and aluminium alkyls' eliminations at high pressure, the rates were off by a mean factor of 18.1 in ωB97M-V, 19.8 in PBE0-D3(BJ) and 86.0 in r²SCAN-D4. As free-energy barriers, in ωB97M-V, 8 differences between them of over 0.2 eV (0.68 on average) were 29% off, and 100% had the right sign. So ωB97M-V missed our pass mark (tenfold, with differences under 50% off and 85% right in sign). No transition metal's rate was checked, nor the slowing at low pressure. These rates aren't in the simulation.", "Ru(dmbd)(CO)3": {"fastest_at_400_°C": "Ru(dmbd)(CO)3 → Ru(dmbd)(CO)2 + CO", "log10 of a ceiling on the calculated channels' forward rate per second at 200, 300 and 400 °C": {"ωB97M-V": [0.7, 3.8, 5.8], "PBE0-D3(BJ)": [-1.4, 2.1, 4.5], "r²SCAN-D4": [-1.9, 1.7, 4.2], "ωB97M(2)": [-1.0, 2.4, 4.8], "CCSD(T)": [0.2, 3.4, 5.5]}}, "HCOOH": {"fastest_at_400_°C": "HCOOH → H2O + CO", "log10 of the calculated channels' forward rate per second at 200, 300 and 400 °C": {"ωB97M-V": [-18.4, -13.1, -9.4], "PBE0-D3(BJ)": [-18.0, -12.8, -9.1], "r²SCAN-D4": [-16.7, -11.7, -8.2], "ωB97M(2)": [-18.3, -13.0, -9.3], "CCSD(T)": [-18.4, -13.1, -9.3]}}}}, "simulated_growth": {"about": "Simulated every 25 °C. Growth is the metal's atoms a nm² in the last cycle, and counts from 0.15. It's unlimited, as in chemical vapour deposition, if it's over 30 or if a dose of the precursor by itself still deposits over a quarter as much after 200 to 1,900 s of it, on the shared steps, which lack any traps or routes that this cycle's add. That deposit may then still be changing, by tenfold or more. What one reactant deposits otherwise is named at about that share, and etching is a net loss of the metal. Such rates assume an endless supply of gas. Self-limited growth needn't be saturated, since the cycle may clear the residues that stop a reactant by itself. A window is where growth is self-limited, the metal's share of the deposit is within 9 at.% of the film's, the precursor doesn't go on depositing with its residues, and no foreign solid is named. One is named only if it's favoured at the end of every dose (in unlimited growth, of the precursor's), among the elements and the incomplete set of compounds, nearly all binary, that were calculated. The face also has to hold over one atom a nm² of each of its foreign elements, even if only in whole ligands, so a solid may be favoured within a window too. Of several, the one that gains most for each of its atoms is named, though another may be more stable. All four functionals put every checked deposition from a halide, a carbonyl or RuO4 too far uphill, by about half of its enthalpy's mean size, so a lack of growth, or etching, may be false even where they agree.", "doubt": "As the precursor lands, a ligand already lets go of much of its hold on the metal, so its binding includes that, and its first barriers aren't those of the whole molecule. Whether a search finds such a form is partly chance, and can make similar precursors' binding differ by over 2 eV. The precursor's carbon has no sink in the model's main runs, so any that stays shuts the face, and limits the growth by assumption. A lack of deposition by the precursor alone, or a window's upper end, is therefore no sign that it's stable. In the other limit, if its carbon can also become graphite with no barrier, which may be too easy, the precursor alone first goes on depositing at 275 °C in rev-vdW-DF2. Only bare C atoms and chains become graphite, so any other fragments can jam the face, and delay that by over 100 K.", "rev-vdW-DF2": {"outcomes": {"50 to 250 °C": "no growth of Ru, with solid C favoured", "275 to 300 °C": "self-limited growth, with solid C favoured", "325 to 650 °C": "self-limited growth"}, "°C": [100, 150, 200, 250, 300, 350, 400], "Ru in a cycle": [0, 0, 0, 0.098, 2.5, 2.7, 3.1], "Ru from the precursor alone, with no sink for its carbon": [0, 0, 0, 0, 0, 0, 0], "Ru from the precursor alone, if its residues can form solids, and its carbon graphite, with no barrier": [0, 0, 0, 0.0083, 2.7, 3.6, 15], "C left in broken ligands by its first dose": [10, 16, 16, 16, 16, 16, 16], "at_250_°C_where_the_cycles_give_no_growth": {"left_on_each_nm2": {"O*": 7.5, "CHCC*": 4.9, "C*": 0.27, "CCO*": 0.092}, "most_limiting_step": "CH* + O* → HCO*, in the dose and purge of HCOOH. Its barrier on the bare face is 1.90 eV. Made ten times faster both ways, it raises the growth a few cycles later from 0.098 to 0.38, the most of 40 tried that pile up no residue. Over the last 20 of 200 more cycles the mean growth is 0.39 with that haste, and 0.098 without."}}, "r²SCAN+rVV10": {"outcomes": {"50 to 275 °C": "no growth of Ru, with solid C favoured", "300 to 350 °C": "self-limited growth, with solid C favoured", "375 to 650 °C": "self-limited growth"}, "°C": [100, 150, 200, 250, 300, 350, 400], "Ru in a cycle": [0, 0, 0, 0.008, 0.4, 2.2, 2.8], "Ru from the precursor alone, with no sink for its carbon": [0.0064, 0, 0, 0, 0, 0, 0], "Ru from the precursor alone, if its residues can form solids, and its carbon graphite, with no barrier": [0.0064, 0, 0, 0, 2.7, 3.0, 7.4], "C left in broken ligands by its first dose": [9.1, 13, 16, 16, 16, 16, 16], "at_275_°C_where_the_cycles_give_no_growth": {"left_on_each_nm2": {"O*": 7.4, "CHCC*": 4.9, "H*": 0.42, "C*": 0.32}}}, "optB88-vdW": {"outcomes": {"50 to 250 °C": "no growth of Ru, with solid C favoured", "275 to 300 °C": "self-limited growth, with solid C favoured", "325 to 650 °C": "self-limited growth"}, "°C": [100, 150, 200, 250, 300, 350, 400], "Ru in a cycle": [0, 0, 0, 0.0052, 2.7, 3.0, 3.6], "Ru from the precursor alone, with no sink for its carbon": [0, 0, 0, 0, 0, 0, 0], "Ru from the precursor alone, if its residues can form solids, and its carbon graphite, with no barrier": [0, 0, 0, 0, 2.8, 3.0, 6.7], "still_changing_in_the_last_cycle": "75 °C", "C left in broken ligands by its first dose": [9.3, 16, 16, 16, 16, 16, 16], "at_250_°C_where_the_cycles_give_no_growth": {"left_on_each_nm2": {"O*": 8.5, "CHCC*": 5.3}, "most_limiting_step": "CHCC* → CHC* + C*, in the dose and purge of HCOOH. Its barrier on the bare face is 1.04 eV. Made ten times faster both ways, it raises the growth a few cycles later from 0.0052 to 0.19, the most of 37 tried that pile up no residue. Over the last 20 of 200 more cycles the mean growth is 0.19 with that haste, and 0.0052 without."}}, "RPBE": {"outcomes": {"50 to 325 °C": "no growth of Ru, with solid C favoured", "350 to 650 °C": "self-limited growth"}, "°C": [100, 150, 200, 250, 300, 350, 400], "Ru in a cycle": [0, 0, 0, 0, 0, 0.54, 1.2], "Ru from the precursor alone, with no sink for its carbon": [0, 0, 0, 0, 0, 0, 0], "Ru from the precursor alone, if its residues can form solids, and its carbon graphite, with no barrier": [0, 0, 0.49, 5.5, 170, 100, 30], "C left in broken ligands by its first dose": [12, 16, 16, 14, 11, 6.5, 4.5], "at_325_°C_where_the_cycles_give_no_growth": {"left_on_each_nm2": {"C*": 4.4, "O*": 1.3}, "most_limiting_step": "HCOOH* → COOH* + H*, in the dose and purge of HCOOH. Its barrier on the bare face is 0.04 eV. Made ten times faster both ways, it raises the growth a few cycles later from 0.022 to 0.82, the most of 26 tried that pile up no residue. Over the last 20 of 200 more cycles the mean growth is 0.8 with that haste, and 0.022 without."}}, "rev-vdW-DF2, if every adsorbate crowds every other": {"50 to 325 °C": "no growth of Ru, with solid C favoured", "350 °C": "self-limited growth, with solid C favoured", "375 to 650 °C": "self-limited growth"}}, "one_simulated_cycle": {"about": "Cycle 3 of rev-vdW-DF2's simulation at 375 °C, on each nm². Only the largest amounts are given.", "doses": [{"dose": "Ru(dmbd)(CO)3", "gases_given_off_less_taken_up": {"CO(g)": 12, "H2(g)": 12, "Ru(dmbd)(CO)3(g)": -2.9, "dmbd(g)": 0.12}, "left_after_its_purge": {"CHCC*": 4.9, "C*": 0.32, "C2*": 0.18}}, {"dose": "HCOOH", "gases_given_off_less_taken_up": {"HCOOH(g)": -10000000, "H2(g)": 10000000, "CO2(g)": 10000000, "CO(g)": 16000, "H2O(g)": 16000}, "left_after_its_purge": {"O*": 3.0, "C*": 1.4}}]}, "simulated_window_up_to_400_°C": {"rev-vdW-DF2": "325 to 400 °C", "r²SCAN+rVV10": "375 to 400 °C", "optB88-vdW": "325 to 400 °C", "RPBE": "350 to 400 °C", "agreement": "All have one, and share 375 to 400 °C.", "rev-vdW-DF2, if every adsorbate crowds every other": "375 to 400 °C", "what the precursor's own deposition leaves of each window if its carbon can also become graphite with no barrier": {"rev-vdW-DF2": "none", "r²SCAN+rVV10": "none", "optB88-vdW": "none", "RPBE": "none"}, "caveat": "Within rev-vdW-DF2's window, a long dose of the precursor by itself favours solid C. It might go on decomposing on that solid, which the model can't show, so a real window may end far lower.", "solids_within_a_cycle": "At 375 °C rev-vdW-DF2 favours solid C after Ru(dmbd)(CO)3, by 0.77 eV an atom. The model keeps such atoms on top, for another dose to remove, so a real film may be less pure, or that solid.", "self-limited growth, without the window's other conditions": {"rev-vdW-DF2": "275 to 400 °C", "r²SCAN+rVV10": "300 to 400 °C", "optB88-vdW": "275 to 400 °C", "RPBE": "350 to 400 °C"}}}